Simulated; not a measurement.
{"formula": "KCuS", "space_group": "Pnma", "property": "point defect", "of": {"defect": "Mg on Cu's site"}, "method": {"name": "DD-RSH-CAM supercell at one k-point, with the atoms held where r²SCAN+rVV10 left them after a search in PBEsol, and corrected for its size", "program": "VASP 6.6.1, with our DFT code for the band gap and the permittivities, and pydefect 0.10.1 for the correction", "known_error": "Seventeen donors' levels were 0.19 eV from measured ones on average, but the six deeper than 0.1 eV were 0.4 off and the worst 1.7."}, "notes": ["Charges from +1 to −1 were calculated, in a supercell of 48 atoms whose images lie 12.1 Å apart. There, at one mean-value k-point, away from Γ, VASP relaxed ten defect structures with PBEsol, and then, with r²SCAN+rVV10, the best at each charge that the defect held. A relaxation stops, often at its first step in the second functional, once it is predicted to gain under 4 meV more in the first or 8 meV in the second, and that gain is counted. One that runs out of steps may have up to 50 meV left. The size correction (after Kumagai and Oba) uses a static permittivity of 5.1 to 6.7 by axis.", "Only the nearest neighbours are listed, so longer bonds may be left out.", "The remaining notes are on the crystal's structure and ground state.", "A real form can lie above another if it is made at high pressure or temperature. DFT can also misrank two forms, as r²SCAN puts rutile above anatase, and hcp Co above bcc.", "r²SCAN+rVV10 puts Cu's and Ag's filled d levels too high, so such a compound's gap is typically 0.6 to 1.1 eV too narrow, and can close."], "caution": "Some of these results are doubtful; see the notes after them.", "structure": {"cell": {"a": 10.629, "b": 5.224, "c": 6.179}, "sites": [["K", "4c", 0.1556, 0.25, 0.4791], ["Cu", "4a", 0, 0, 0], ["S", "4c", 0.4114, 0.25, 0.7278]], "relaxed_in": "r²SCAN+rVV10", "starting_structure": "a calculated one from the Materials Project"}, "values": {"host_band_gap_eV": 4.66, "stable_charges": [1, 0, -1], "transition_levels": [{"charges": "+1/0", "above_valence_band_eV": 3.05, "below_conduction_band_eV": 1.61}, {"charges": "0/-1", "above_valence_band_eV": 4.35, "below_conduction_band_eV": 0.31}]}, "ground_state": {"method": "r²SCAN+rVV10", "program": "our DFT code", "energy_above_hull_meV_per_atom": 24, "magnetic_order": "none"}, "notes_on_the_results": {"notes": ["VASP then ran DD-RSH-CAM on three of the defect's structures and on the perfect cell, with the atoms held. Those are the states that were stable in r²SCAN or might become so, and the hybrid hasn't tested any other charge. The valence-band top is the perfect cell's highest level, moved by r²SCAN's step from its k-point to the true top, and the gap of 4.7 eV is DD-RSH-CAM's by our DFT code. DD-RSH-CAM's share of exact exchange falls from 100% at short range to 27% at long range, which is the inverse of the crystal's electronic permittivity, and is half way between at 0.4 Å. In our tests DD-RSH-CAM gives Cu₂O its measured gap, but makes those of CuCl, CuBr and CuI 0.5 to 0.8 eV too wide.", "As the Fermi level rises through the gap, the defect's charge goes from +1 to 0, then −1. (+1/0) lies 3.05 eV above the valence-band top and 1.61 eV below the conduction-band bottom. (0/−1) lies 4.35 eV above the valence-band top and 0.31 eV below the conduction-band bottom.", "Counting from the valence-band top, the study from r²SCAN+rVV10's energies, in HSE06's gap of 2.9 eV, has (+1/0) at 1.89 eV. That puts (+1/0) 1.05 eV below HSE06's conduction-band bottom.", "At a charge of +1, it has 2 S at 2.31 Å and 2 Cu at 2.64 Å, where Cu had 2 S at 2.14 Å and 2 Cu at 2.61 Å. At a charge of 0, with one unpaired electron and 55% of the atoms' spin on one Mg and two S, it has 2 S at 2.40 Å and 2 Cu at 2.72 to 2.78 Å, where Cu had 2 S at 2.14 Å and 2 Cu at 2.61 Å, and lies 0.7 Å off the site. At a charge of −1, it has 2 S at 2.44 to 2.49 Å and 1 Cu at 2.60 Å, where Cu had 2 S at 2.14 Å and 1 Cu at 2.61 Å, and lies 0.8 Å off the site.", "At a charge of +1, DD-RSH-CAM leaves a force of 0.8 eV/Å, net of any in the perfect cell, on an atom, so that state might gain up to some tenths of an eV by relaxing.", "The remaining notes are on the crystal's structure and ground state.", "Another structure of this formula, one from Alexandria in space group Cmcm, lies 12 meV per atom below the crystal."]}, "run_times": {"this_property": ["Our DFT code, r²SCAN DFPT permittivity and Born charges with their ground state (12 atoms, 48 k-points, further k-points of its own for the field's response): 45 s on 16 vCPUs (AMD EPYC).", "Our DFT code, RPA@r²SCAN dielectric matrix at one q-point with its ground state (12 atoms, 2 k-points, 1,431 empty bands, 150 eV screening cutoff): 36 s on 16 vCPUs (AMD EPYC).", "Our DFT code, DD-RSH-CAM single point (12 atoms, 32 k-points): 96 s on 16 vCPUs (AMD EPYC).", "Our DFT code, DD-RSH-CAM's screened stand-in single point with band energies (12 atoms, 32 k-points, bands at 1 k-point): 96 s on 16 vCPUs (AMD EPYC).", "Our DFT code, r²SCAN single point, 2 runs (12 atoms): 11 s (36 k-points) and 14 s (108 k-points) on 4 vCPUs (AMD EPYC).", "Our DFT code, r²SCAN single point with band energies (12 atoms, 36 k-points, bands at 67 k-points): 7 s on 16 vCPUs (AMD EPYC).", "Our DFT code, r²SCAN single point with band energies (12 atoms, 36 k-points, bands at 15 k-points): 12 s on 4 vCPUs (AMD EPYC).", "Our DFT code, HSE06 single point with band energies (12 atoms, 32 k-points, bands at 1 k-point): 89 s on 16 vCPUs (AMD EPYC).", "Our DFT code, r²SCAN single point with band energies (12 atoms, 64 k-points, bands at 4 k-points): 13 s on 4 vCPUs (AMD EPYC).", "Our DFT code, r²SCAN DFPT Γ-point phonons, permittivity and Born charges with their ground state (12 atoms, 48 k-points, further k-points of its own for the field's response): 76 s on 16 vCPUs (AMD EPYC).", "pydefect, finite-size charge corrections, 11 runs: 2 s each on 4 vCPUs, summing to 22 s.", "Its runs, timed or not, include those on the perfect crystal, and the semilocal search for the defect's structures."]}}